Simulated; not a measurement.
{"formula": "C21H14NOP", "space_group": "P2_1", "property": "relaxed structure and formation energy", "method": {"name": "r²SCAN+rVV10", "program": "dft", "known_error": "On molecular and organic crystals with hydrogen in our tests, none with a Hubbard U, it put 14 formation energies 0.1 eV per atom below their measured enthalpies, and made volumes 5% too small, on average. Its competing phases and elements may have used any of our builds. Put on one zero, their energies agreed within 0.13 meV per atom in nine of ten, but about one magnetic run in fifty ended in another state."}, "notes": ["DFT took every step of the relaxation. No distortion of lower symmetry was looked for, except any that an order of spins or orbitals brings, so the crystal may be unstable against one.", "The hull is built from a list of measured and predicted phases of these elements, in the same method. Most of those were relaxed by a learned potential and then loosely by DFT, which in a few left the potential's cell as it was.", "The formation energy leaves out zero-point energy, which matters with so much hydrogen.", "The cohesive energy is relative to free atoms, and not to free molecules.", "An organic compound can lie far above the hull and still keep, since its bonds change only over high barriers.", "The groups are judged by their atoms' distances, and leave out bonds to metals.", "A label such as C1 counts that element's sites, in the structure's order.", "The formation energy is relative to graphite, H₂ molecules, black P (measured enthalpies usually start from red P or else from white P, which lies higher), O₂ molecules and N₂ molecules.", "Our list of phases has no other structure of this formula, so none was compared.", "In a crystal of molecules, the gap in r²SCAN+rVV10 was typically 35 to 45% narrower than by G₀W₀ in our tests."], "caution": "Some of these results are doubtful; see the notes after them.", "values": {"formation_energy_eV_per_atom": -0.007, "energy_above_hull_meV_per_atom": 221, "cohesive_energy_eV_per_atom": 5.42, "band_gap_eV": 2.43, "gap_is_direct": true, "least_direct_gap_eV": 2.43, "density_g_per_cm3": 1.39, "volume_Å3_per_atom": 10.31, "magnetic_order": "none", "covalent_groups_of_non_metals_per_formula_unit": {"C21H14NOP": 1}, "dimensions_of_bonding": 0, "is_polar": true, "nearest_neighbours_Å": {"C–H": 1.08, "C–N": 1.16, "C–C": 1.35, "P–O": 1.49}, "neighbours": {"C1, C2, C4, C5, C6, C7, C8, C9, C11, C14, C15, C17, C18 and C21": "1 H at 1.08 to 1.09 Å and 2 C at 1.35 to 1.46 Å (C–C–C 116 to 121°)", "C3, C10 and C13": "2 C at 1.35 to 1.45 Å (120 to 127° apart) and 1 P at 1.80 to 1.82 Å", "C12, C16 and C20": "3 C at 1.39 to 1.46 Å", "C19": "1 N at 1.16 Å and 1 C at 1.42 Å (N–C–C 177°)", "H1, H2, H3, H4, H5, H6, H7, H8, H9, H10, H11, H12, H13 and H14": "1 C at 1.08 to 1.09 Å", "P": "1 O at 1.49 Å and 3 C (1 at 1.80, 1 at 1.81 and 1 at 1.82 Å)", "O": "1 P at 1.49 Å", "N": "1 C at 1.16 Å"}, "lowest_mixture_of_other_formulas": [{"formula": "C", "share_of_atoms": 0.471}, {"formula": "CH4", "space_group": "I-43m", "share_of_atoms": 0.406, "formation_energy_eV_per_atom": -0.258, "structure_is_from": "the Materials Project"}, {"formula": "(NH4)4P4O12", "space_group": "Cmce", "share_of_atoms": 0.079, "formation_energy_eV_per_atom": -1.334, "structure_is_from": "the Materials Project"}, {"formula": "PN2H", "space_group": "P2_12_12_1", "share_of_atoms": 0.035, "formation_energy_eV_per_atom": -0.521, "structure_is_from": "the Materials Project"}, {"formula": "P", "share_of_atoms": 0.009}], "energy_above_that_mixture_meV_per_atom": 221}, "structure": {"cell": {"a": 11.565, "b": 6.363, "c": 11.796, "beta": 115.49}, "sites": [["C", "2a", 0.0035, -0.0252, 0.2909], ["C", "2a", 0.0101, 0.3316, 0.3645], ["C", "2a", 0.063, 0.1712, 0.3213], ["C", "2a", 0.1034, 0.7962, 0.6244], ["C", "2a", 0.11, 0.4407, 0.6989], ["C", "2a", 0.1254, 0.0506, 0.9421], ["C", "2a", 0.1269, 0.1778, 0.0394], ["C", "2a", 0.1635, 0.6018, 0.657], ["C", "2a", 0.1867, 0.8564, 0.9672], ["C", "2a", 0.1933, 0.1086, 0.1619], ["C", "2a", 0.2522, 0.7861, 0.0903], ["C", "2a", 0.2578, 0.9141, 0.1881], ["C", "2a", 0.3165, 1.012, 0.4005], ["C", "2a", 0.3264, 0.8667, 0.3213], ["C", "2a", 0.3592, 0.1747, 0.6048], ["C", "2a", 0.3685, 1, 0.5363], ["C", "2a", 0.4061, 0.1678, 0.7341], ["C", "2a", 0.4267, 0.8161, 0.6024], ["C", "2a", 0.4829, 0.4816, 0.0683], ["C", "2a", 0.4642, 0.9834, 0.7983], ["C", "2a", 0.4746, 0.8073, 0.7317], ["H", "2a", 0.0471, 0.8499, 0.2599], ["H", "2a", 0.0583, 0.4825, 0.3892], ["H", "2a", 0.0743, 0.1015, 0.8457], ["H", "2a", 0.0767, 0.3273, 0.0188], ["H", "2a", 0.1448, 0.9202, 0.5905], ["H", "2a", 0.1576, 0.2894, 0.7237], ["H", "2a", 0.1838, 0.7591, 0.8907], ["H", "2a", 0.2526, 0.5763, 0.6498], ["H", "2a", 0.2976, 0.6332, 0.1106], ["H", "2a", 0.316, 0.3183, 0.5549], ["H", "2a", 0.3782, 0.7201, 0.351], ["H", "2a", 0.4002, 0.3028, 0.7873], ["H", "2a", 0.4328, 0.6783, 0.5511], ["H", "2a", 0.4811, 0.1653, 0.2175], ["P", "2a", 0.2106, 0.2216, 0.3086], ["O", "2a", 0.2524, 0.4441, 0.3385], ["N", "2a", 0.4361, 0.4888, 0.9598]], "relaxed_in": "r²SCAN+rVV10", "before_relaxation": {"source": "a measured one from the Crystallography Open Database", "space_group": "P2_1", "cell": {"a": 12.047, "b": 6.516, "c": 12.253, "beta": 117.78}, "sites": [["C", "2a", 0.0055, 0, 0.2936], ["C", "2a", 0.0273, 0.3416, 0.3675], ["C", "2a", 0.0734, 0.18, 0.3284], ["C", "2a", 0.0866, 0.819, 0.6295], ["C", "2a", 0.1076, 0.4831, 0.7049], ["C", "2a", 0.1341, 0.0665, 0.9653], ["C", "2a", 0.1373, 0.1836, 0.0624], ["C", "2a", 0.1513, 0.6387, 0.6663], ["C", "2a", 0.1894, 0.8784, 0.9858], ["C", "2a", 0.1989, 0.1051, 0.18], ["C", "2a", 0.2512, 0.7993, 0.1032], ["C", "2a", 0.2568, 0.9139, 0.2016], ["C", "2a", 0.3149, 0.9919, 0.4107], ["C", "2a", 0.3214, 0.8562, 0.3323], ["C", "2a", 0.3654, 0.1362, 0.6162], ["C", "2a", 0.3693, 0.9714, 0.5453], ["C", "2a", 0.4166, 0.1229, 0.7425], ["C", "2a", 0.4254, 0.7897, 0.6065], ["C", "2a", 0.4696, 0.4336, 0.0667], ["C", "2a", 0.4738, 0.943, 0.8011], ["C", "2a", 0.4782, 0.7757, 0.7332], ["H", "2a", 0.0366, 0.8886, 0.2688], ["H", "2a", 0.0715, 0.4644, 0.3916], ["H", "2a", 0.0935, 0.118, 0.8854], ["H", "2a", 0.0987, 0.3114, 0.0478], ["H", "2a", 0.1183, 0.9267, 0.6024], ["H", "2a", 0.1536, 0.3622, 0.731], ["H", "2a", 0.1854, 0.8027, 0.9197], ["H", "2a", 0.2272, 0.6246, 0.6642], ["H", "2a", 0.2887, 0.6707, 0.1168], ["H", "2a", 0.3272, 0.2579, 0.5771], ["H", "2a", 0.3642, 0.7326, 0.3589], ["H", "2a", 0.4127, 0.2344, 0.788], ["H", "2a", 0.4273, 0.6765, 0.5612], ["H", "2a", 0.4835, 0.1544, 0.227], ["P", "2a", 0.2203, 0.2079, 0.3248], ["O", "2a", 0.2736, 0.416, 0.3614], ["N", "2a", 0.4198, 0.4303, 0.9618]]}}, "measured": ["Measured at an unlisted temperature: a = 12.047 Å, b = 6.516 Å, c = 12.253 Å and β = 117.78° (Matano et al., The Journal of organic chemistry, 2015; COD 4030977). The relaxed volume is 7.9% smaller. In the measured cell, the relaxed fractional coordinates put the farthest atom 0.53 Å from its measured place."], "notes_on_the_results": {"notes": ["The crystal's relaxation moved far from the starting structure.", "Its volume ends 8% smaller than in the measured structure from which it began. The calculation leaves out thermal and zero-point expansion.", "The strongest bonds, judged by their lengths, form separate C₂₁H₁₄PON groups, and the shortest contact between those is H–H at 2.12 Å. Between atoms other than H it is C–O at 2.86 Å.", "Started from a learned potential's guess instead, DFT ends with 76 of the 76 atoms over 0.15 Å from the places that are given, by up to 1.80 Å for H, in a cell that is strained by up to 14%. That is 64 meV higher for all 76 atoms together, though on another k-mesh.", "No moments survive from a start with parallel spins.", "The band gap is direct, at Γ."]}, "run_times": {"relaxation_and_ground_state": ["The learned potential PET-MAD, first guess at the structure, which DFT may not use (76 atoms): 65 s on 4 vCPUs (AMD EPYC).", "r²SCAN+rVV10 single point, 2 runs (76 atoms, 12 k-points, spin-polarised): 20 to 36 s each on 16 vCPUs (Intel Xeon).", "r²SCAN+rVV10 relaxation, 7 runs (76 atoms): from 13 s (9 k-points, 4 steps) to 84 s (9 k-points, 11 steps) on 16 vCPUs (Intel Xeon), summing to 4.9 min.", "r²SCAN+rVV10 single point with band energies, 2 runs (76 atoms, 12 k-points): 20 s (bands at 5 k-points) and 48 s (bands at 46 k-points) on 16 vCPUs (Intel Xeon).", "Together these used 1.9 vCPU-hours."]}}